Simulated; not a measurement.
{"material": "amorphous Hf₇₀Ta₁₆Si₁₄ oxide", "nominal_atomic_percent": {"Hf": 22.73, "O": 67.53, "Si": 4.55, "Ta": 5.19}, "how_its_cells_were_made": "The learned potential PET-MAD-S 1.6 cooled 6 melts of about 100 atoms (starting temperature 4300 to 4400 K) at 94 to 97 K/ps, with its pressure corrected to DFT's, to 45% of their starting temperature, and then to 300 K in a few ps. VASP, in r²SCAN+rVV10 without spin, then relaxed each glass's atoms and volume at 0 K. Springs kept the hot anions from pairing. So fast a quench leaves more disorder than a real glass has, and the composition may really crystallise or unmix.", "cell": "Number 5 of 6. One cell's values scatter about the glass's.", "atoms_in_the_cell": {"Hf": 22, "O": 67, "Si": 4, "Ta": 6}, "structure": {"method": "A learned potential's quench, last relaxed in r²SCAN+rVV10 by our DFT code.", "cubic_cell_side_angstrom": 10.6, "positions_angstrom": {"Hf": [[8.05, 1.58, 3.02], [0.3, 1.01, 8.02], [1.47, 6.84, 5.82], [10.22, 7.32, 3.2], [8.05, 4.91, 8.21], [5.95, 10.54, 5.61], [0.72, 1.77, 2.89], [4.71, 7.6, 4.76], [8.92, 2.56, 5.91], [3.79, 5.2, 9.7], [1.23, 4.22, 7.98], [0.04, 6.66, 9.56], [5.12, 0.2, 2.4], [6.05, 3.4, 0.53], [4.74, 4.87, 6.58], [10.26, 3.32, 0.13], [7.39, 5.13, 4.37], [5.73, 10.51, 9.47], [9.35, 9.87, 5.35], [3.95, 1.82, 7.5], [2.56, 1.63, 0.27], [4.27, 3.01, 3.8]], "O": [[5.02, 9.44, 4.0], [4.94, 8.66, 6.53], [1.11, 0.38, 1.4], [6.9, 4.79, 2.05], [5.74, 0.85, 7.45], [6.22, 9.88, 0.75], [8.51, 6.41, 9.78], [7.13, 10.36, 2.92], [2.23, 3.34, 3.76], [8.06, 4.04, 10.54], [3.51, 6.16, 5.54], [9.83, 0.65, 3.89], [3.7, 1.68, 2.06], [7.64, 10.55, 8.86], [7.58, 8.96, 6.05], [4.01, 3.03, 5.88], [9.46, 1.7, 9.56], [2.11, 1.16, 7.15], [1.38, 7.96, 0.12], [7.96, 2.73, 7.79], [9.07, 10.22, 0.87], [1.29, 2.62, 9.37], [10.43, 7.93, 5.14], [1.79, 5.36, 9.73], [3.62, 9.74, 1.37], [0.56, 9.96, 6.5], [4.46, 4.5, 2.35], [9.51, 2.34, 1.82], [0.91, 6.53, 7.68], [10.47, 3.21, 4.39], [10.05, 4.61, 8.9], [3.75, 6.74, 0.56], [3.96, 0.35, 6.0], [8.76, 8.73, 3.46], [1.31, 2.96, 1.27], [4.18, 6.53, 8.09], [6.97, 7.32, 1.3], [4.39, 9.05, 9.09], [6.52, 7.85, 8.3], [10.08, 8.68, 9.28], [8.83, 5.87, 3.07], [1.24, 0.04, 9.6], [5.59, 4.34, 4.74], [6.35, 2.01, 1.92], [1.28, 8.34, 2.65], [7.91, 3.19, 4.11], [7.71, 0.88, 5.13], [3.98, 1.07, 9.46], [0.04, 2.8, 7.06], [4.06, 3.37, 10.53], [3.8, 7.24, 2.9], [10.21, 5.3, 0.82], [1.46, 4.69, 6.01], [9.26, 0.7, 6.89], [2.6, 8.49, 5.32], [0.92, 5.8, 3.96], [9.48, 7.74, 1.25], [3.35, 3.98, 8.0], [8.61, 6.71, 7.29], [8.37, 4.54, 6.14], [6.09, 6.67, 3.56], [1.91, 0.58, 4.08], [6.62, 1.93, 9.85], [5.67, 5.42, 0.04], [6.06, 4.6, 8.06], [5.34, 1.35, 4.15], [6.35, 6.55, 5.98]], "Si": [[4.91, 7.99, 8.04], [1.1, 4.24, 4.49], [7.34, 7.57, 6.91], [7.95, 1.54, 8.92]], "Ta": [[0.17, 9.57, 0.14], [5.23, 6.11, 1.88], [2.23, 10.33, 5.64], [8.32, 5.79, 0.99], [7.86, 9.03, 1.71], [2.76, 8.14, 1.53]]}}, "density": {"method": "The volume that VASP's r²SCAN+rVV10 gave after the learned potential's quench.", "known_error": "It was 4% from the measured density (root mean square) in 45 oxide glasses and dense films.", "g_per_cm3": 8.64}, "thermal_conductivity": {"method": "Calculated by the harmonic theory of Allen and Feldman, in r²SCAN+rVV10 without spin, by our plane-wave PAW DFT code. That relaxed the cell's atoms again at its volume, to 0.003 eV/Å, and found its force constants by perturbation theory, at 500 eV and Γ. They were interpolated to 4×4×4 wavevectors, with the long-ranged forces of the Born charges. A mode's diffusivity sums its couplings to the others by the heat flux, and we gave that sum's delta function a Gaussian's standard deviation of 1.2 meV, which is four spacings of the lower half of the modes. The modes have Bose–Einstein statistics, and the structure is frozen at every temperature. Anharmonicity, the long free paths of sound waves, any electrons' heat and a film's interfaces are left out.", "known_error": "It usually reads low, and it failed its check on films. For about 55 bulk oxide glasses at room temperature, it gave a median 0.8 of the measured value, and 0.65 to 1.1 for eight in ten. About a quarter of those were measured as diffusivities, which we multiplied by our own heat capacities. For 19 oxide and nitride films the median was 0.8 too, but that range was 0.5 to 1.6, and it predicted the changes between one laboratory's films no better than assuming none. In–Zn and In–Ga–Zn oxides read 0.45 to 0.75, and no oxide of Hf or Zr could be checked. Other temperatures are nearly unchecked, and the cold values can be much lower still, as Si₃N₄'s was at 100 K.", "at_300_k_w_per_m_k": 0.842, "along_x_y_and_z_at_300_k_w_per_m_k": [0.845, 0.834, 0.847], "by_temperature_w_per_m_k": {"100 K": 0.4, "150 K": 0.56, "200 K": 0.684, "250 K": 0.776, "300 K": 0.842, "400 K": 0.927, "500 K": 0.974, "600 K": 1.0}}, "dielectric_response": {"method": "Perturbation theory in r²SCAN+rVV10 by our DFT code, on a shifted 2×2×2 mesh, with the ions' part from the harmonic modes at Γ. One soft mode can dominate that part in a cell.", "known_error": "These weren't themselves checked against measurements. In 356 oxide cells both constants were a median 2% above those of a method in VASP, whose static constant erred by about 25% against measured oxides. That one was 1.6 to 1.8 times too high for five of nine films with much La or Zr, and only 0.4 to 0.6 of the four highest measured constants, those of Nb₂O₅, SrTa₂O₆, LaLuO₃ and a bismuth borate.", "electronic_dielectric_constant": 4.26, "static_dielectric_constant": 17.6, "mean_born_charges_e": {"Hf": 5.07, "O": -2.36, "Si": 3.5, "Ta": 5.46}}, "run_times": ["r²SCAN+rVV10 relaxation, perturbation theory with a field and Allen–Feldman sums in our DFT code (99 atoms): 715 s on 16 vCPUs (AMD EPYC)."]}